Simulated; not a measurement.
{"formula": "Mg2Ni3O8", "space_group": "P6_3mc", "property": "electric field gradients and quadrupole couplings", "method": {"name": "r²SCAN+U (U = 2.4 eV on Ni)", "program": "our DFT code", "known_error": "In our tests on 74 crystals, none a known magnet or with a U, 83 quadrupole couplings lay typically 10% from the measured ones, but small ones can be far off, and in four salts with nearly degenerate d orbitals Fe's Mössbauer splittings were mostly 1.6 to 3 times too large."}, "notes": ["The gradients are for atoms at rest. Vzz is the tensor's principal value of largest size. A coupling is the size of eQVzz/h, for the isotope's tabulated quadrupole moment Q (Stone, IAEA, INDC(NDS)-0833, 2021). A site's number counts its element's sites in the structure's order.", "The gradient at Ni is less sure than the known error says. In our repeats of gradients over 0.3 × 10²¹ V/m² that passed our other checks, our DFT code's and VASP's sizes differed by over a quarter at 17 of 48 sites of Ni and 12 of 44 of Ir, against 4% of all others.", "The remaining notes are on the crystal's structure and ground state.", "In a compound of low-spin Fe, Co or Ni without moments, the gap in r²SCAN+U can be too wide as well as too narrow."], "caution": "The crystal's structure or ground state is in some doubt; see the notes after the results.", "values": {"sites": {"Mg1": {"Vzz_1e21_V_per_m2": 1.49, "asymmetry": 0.0, "Vzz_axis": "along c (towards a neighbouring O)", "isotope": "25Mg", "quadrupole_coupling_size_MHz": 7.19, "highest_NQR_line_MHz": 2.16}, "Mg2": {"Vzz_1e21_V_per_m2": -0.96, "asymmetry": 0.0, "Vzz_axis": "along c", "isotope": "25Mg", "quadrupole_coupling_size_MHz": 4.64, "highest_NQR_line_MHz": 1.39}, "Ni": {"Vzz_1e21_V_per_m2": 7.12, "asymmetry": 0.22, "isotope": "61Ni", "quadrupole_coupling_size_MHz": 27.9, "highest_NQR_line_MHz": 14.1}, "O1": {"Vzz_1e21_V_per_m2": -4.17, "asymmetry": 0.0, "isotope": "17O", "quadrupole_coupling_size_MHz": 2.58, "highest_NQR_line_MHz": 0.774}, "O2": {"Vzz_1e21_V_per_m2": -4.27, "asymmetry": 0.0, "isotope": "17O", "quadrupole_coupling_size_MHz": 2.64, "highest_NQR_line_MHz": 0.793}, "O3": {"Vzz_1e21_V_per_m2": -17.6, "asymmetry": 0.26, "isotope": "17O", "quadrupole_coupling_size_MHz": 10.9, "highest_NQR_line_MHz": 3.23}, "O4": {"Vzz_1e21_V_per_m2": -12.3, "asymmetry": 0.36, "isotope": "17O", "quadrupole_coupling_size_MHz": 7.62, "highest_NQR_line_MHz": 2.23}}}, "structure": {"cell": {"a": 5.655, "c": 9.126}, "sites": [["Mg", "2b", "1/3", "2/3", 0], ["Mg", "2b", "1/3", "2/3", 0.3952], ["Ni", "6c", 0.1648, 0.8352, 0.6749], ["O", "2a", 0, 0, 0.0726], ["O", "2b", "1/3", "2/3", 0.78], ["O", "6c", 0.156, 0.844, 0.2798], ["O", "6c", 0.4814, 0.5186, 0.5591]], "relaxed_in": "r²SCAN+U (U = 2.4 eV on Ni)", "starting_structure": "a calculated one from the Alexandria database"}, "ground_state": {"method": "r²SCAN+U", "program": "our DFT code", "energy_above_hull_meV_per_atom": 115, "magnetic_order": "none"}, "notes_on_the_results": {"notes": ["The remaining notes are on the crystal's structure and ground state.", "Another structure of this formula, one from the Materials Project in space group C2/m, lies 41 meV per atom below the crystal."]}, "run_times": {"this_property": ["Our DFT code, r²SCAN+U single point with electric field gradients (26 atoms, 196 k-points): 55 s on 4 vCPUs (AMD EPYC)."]}}